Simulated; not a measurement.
{"formula": "CaAgBr4", "space_group": "P2_1/c", "property": "Bader charges", "method": {"name": "r²SCAN+rVV10, with Bader's analysis of the density", "program": "our DFT code", "known_error": "In our tests on over 100 crystals, our DFT code's and VASP's mean charges of an element differed by 0.01 e in the median, and by about 0.3 e at most, in perchlorates, where our DFT code's match a calculation with all the electrons."}, "notes": ["Sites are numbered by element in the order of the structure's list, and are given only where an element's atoms differ by 0.05 e or more.", "A Bader charge is not an oxidation state: in a salt it's usually smaller, and in an alloy it also counts how the atoms share the space.", "Our own script averages the atoms' charges, and gives any maximum of the density on a bond between two like atoms of a non-metal or metalloid to those atoms.", "The remaining notes are on the crystal's structure and ground state.", "Without a U, the gap in r²SCAN+rVV10 of a compound with moments on an open d shell can be several times too narrow.", "r²SCAN+rVV10 can choose the wrong magnetic order, or give one to a crystal that really has none."], "structure": {"cell": {"a": 6.856, "b": 4.182, "c": 12.723, "beta": 102.39}, "sites": [["Ag", "2a", 0, 0, 0], ["Ca", "2d", 0.5, 0, 0.5], ["Br", "4e", 0.1069, 0.0809, 0.3719], ["Br", "4e", 0.3658, 0.4986, 0.626]], "relaxed_in": "r²SCAN+rVV10", "starting_structure": "a calculated one from the Alexandria database"}, "values": {"mean_charges_e": {"Ag": 0.66, "Ca": 1.56, "Br": -0.55}, "charges_of_unlike_sites_e": {"Br1": -0.51, "Br2": -0.6}, "mean_basin_volumes_Å3": {"Ag": 18.2, "Ca": 13.6, "Br": 36.4}}, "ground_state": {"method": "r²SCAN+rVV10", "program": "our DFT code", "energy_above_hull_meV_per_atom": 33, "magnetic_order": "antiferromagnetic"}, "run_times": {"this_property": ["Our DFT code, r²SCAN+rVV10 single point with Bader charges (24 atoms, 60 k-points, spin-polarised): 70 s on 16 vCPUs (Intel Xeon)."]}}